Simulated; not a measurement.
{"formula": "AlTaO4", "space_group": "I4_1md", "property": "point defect", "of": {"defect": "Mg on Al's site"}, "method": {"name": "HSE06 supercell at one k-point, with the atoms held where r²SCAN left them after a search in PBEsol, and corrected for its size", "program": "VASP 6.6.1, with our DFT code for the band gap and the permittivities, and pydefect 0.10.1 for the correction"}, "notes": ["Charges from +1 to −1 were calculated, in a supercell of 96 atoms whose images lie 10.9 Å apart. There, at one mean-value k-point, away from Γ, VASP relaxed nine defect structures with PBEsol, and then, with r²SCAN, the best at each charge that the defect held. A relaxation stops, often at its first step in the second functional, once it is predicted to gain under 4 meV more in the first or 8 meV in the second, and that gain is counted. One that runs out of steps may have up to 50 meV left. The size correction (after Kumagai and Oba) uses a static permittivity of 18 to 35 by axis.", "Only the nearest neighbours are listed, so longer bonds may be left out.", "In such a compound of Ta, HSE06's gap may be too wide as well as too narrow, and the levels' depths err with it.", "The remaining notes are on the crystal's structure and ground state.", "In a wide-gap oxide of Ti, V, Nb, Ta, Mo or W, the gap in r²SCAN is typically 0 to 15% below the measured edge of absorption, by our tests."], "caution": "Some of these results are doubtful; see the notes after them.", "values": {"host_band_gap_eV": 4.28, "stable_charges": null, "transition_levels": [{"charges": "0/-1", "above_valence_band_eV": null, "below_conduction_band_eV": null}]}, "structure": {"cell": {"a": 6.468, "c": 5.914}, "sites": [["Al", "4a", 0, 0, 0], ["Ta", "4a", 0, 0, 0.4895], ["O", "8b", 0, 0.1941, 0.7623], ["O", "8b", 0, 0.1997, 0.2486]], "relaxed_in": "r²SCAN", "starting_structure": "a calculated one from the Alexandria database"}, "ground_state": {"method": "r²SCAN", "program": "our DFT code", "energy_above_hull_meV_per_atom": 42, "magnetic_order": "none"}, "notes_on_the_results": {"notes": ["VASP then ran HSE06 on two of the defect's structures and on the perfect cell, with the atoms held. Those are the states that were stable in r²SCAN or might become so, and the hybrid hasn't tested any other charge. The valence-band top is the perfect cell's highest level, moved by r²SCAN's step from its k-point to the true top, and the gap of 4.3 eV is HSE06's by our DFT code. These values leave out spin–orbit coupling, which narrows the ground state's gap by 0.03 eV.", "The study in r²SCAN has these doubts. A hole traps itself beside it by 0.52 eV, and in the perfect crystal by 0.43 eV, so the defect hardly binds it, and the energy and levels at a charge of 0 aren't counted. The hybrid ran only on its structures, so a level beside a charge of 0 isn't settled here either.", "As the Fermi level rises through the gap, the defect's charge seems to go from 0 to −1. (0/−1) isn't settled: at a charge of 0, the study in r²SCAN, with self-interaction taken out, traps its hole, and the hybrid binds it less than that study does, and by under 0.6 eV if at all, on a structure from that study. It isn't known whether the defect can turn positive.", "Counting from the valence-band top, the study from r²SCAN's energies, in the same gap, has (0/−1) at 0.52 eV. That study's energy at a charge of 0 isn't plain r²SCAN's, whose self-interaction tends to spread a carrier. The trapped hole's energy is taken from its orbital, as calculated in the same structure without that carrier. Not all of that study's levels are settled.", "At a charge of −1, it has 6 O at 2.01 to 2.09 Å, where Al had 6 O at 1.88 to 1.96 Å.", "With self-interaction taken out, the study in r²SCAN traps a hole 0.52 eV from the valence-band top, at a charge of 0. Methods can differ by half an eV or more on such a carrier, even on one structure.", "These further numbers aren't settled. A state at a charge of 0 isn't counted, since a carrier is bound less than in r²SCAN with its self-interaction taken out. If it is counted, then by HSE06's own states, at 0 and −1, (0/−1) lies 0.16 eV above the valence-band top.", "No starting structure put a second hole into the first one's distortion, so a state with two may lie lower than any here, which would deepen its level or add one.", "The remaining notes are on the crystal's structure and ground state.", "The crystal lies 42 meV per atom above another structure of this formula, a measured one (COD 9004254) in space group Pbcn."], "on_the_method": {"known_error": "Only two deep acceptors' levels were checked, which were 0.06 and 0.13 eV deeper than measured."}}, "run_times": {"this_property": ["Our DFT code, r²SCAN single point (12 atoms, 72 k-points): 15 s on 4 vCPUs (Intel Xeon).", "Our DFT code, HSE06 single point (12 atoms, 45 k-points): 11 s on 16 vCPUs (AMD EPYC).", "Our DFT code, r²SCAN single point with band energies (12 atoms, 192 k-points, bands at 4 k-points): 7 s on 4 vCPUs (Intel Xeon).", "Our DFT code, r²SCAN DFPT Γ-point phonons, permittivity and Born charges with their ground state (12 atoms, 72 k-points, further k-points of its own for the field's response): 22 s on 16 vCPUs (AMD EPYC).", "pydefect, finite-size charge corrections, 16 runs: 1 to 4 s each on 4 vCPUs, summing to 37 s.", "Its runs, timed or not, include those on the perfect crystal, and the semilocal search for the defect's structures."]}}